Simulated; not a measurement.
{"series": "Knocking atoms off bare MgO(100), then modified (O replaced by 2 F: 4 in the cell, or 2.8 per nm²), along the normal", "what_changes": "the kicked atoms", "about": "These values are gathered from the members' own records, and the series may have further members that aren't given here. A pair of members is compared in the methods that have both. The methods disagree on it if two put it in opposite orders, each by more than any stated margin, and it's otherwise too close to tell if one is within that margin. Signs are counted likewise. A percentage is null where the mean size is within the margin. Agreement between methods doesn't show that they're right.", "quantities": [{"quantity": "the least kick that takes it off, in eV", "methods_and_checks": ["Molecular dynamics in r²SCAN in VASP, on few k-points, with each threshold found to within 3%. Where surfaces are compared, each has one site, chosen for its few bonds to the host, and beside a foreign atom if any is. It needn't be the easiest site. A group's atoms all get the same velocity, and the threshold for a recoil of just one of them could be quite different. A sample was searched again in other functionals. Three thresholds in r²SCAN were checked against electron-beam damage. A threshold's largest part is the energy to free an atom, which was checked by 24 elements' cohesive energies, without zero-point or spin–orbit terms. In r²SCAN those are a mean of 0.36 eV (6%) off, and the differences between elements 0.51 eV (25%), of which 94% have the right sign. The three thresholds meet the marks that were set beforehand, and those differences miss theirs, of 20%. Neither check has a surface of this sort, so it's unchecked."], "members": [{"member": "F from atom 90, with 4 bonds to Mg", "note": "After a weaker kick it comes back while moving fast sideways, and might then bounce off.", "r²SCAN": 16.5}, {"member": "Mg from atom 71, with 4 bonds to F", "r²SCAN": 15.8}, {"member": "MgF from atom 71, with 4 bonds to F and Mg", "note": "Its own record lists doubts.", "r²SCAN": 15.3}, {"member": "MgF₄ from atom 71, with 4 bonds to Mg", "note": "Its own record lists doubts.", "r²SCAN": 17.0}]}, {"quantity": "the frozen removal energy, in eV", "methods_and_checks": ["In VASP, on few k-points. The energy to take the kicked atoms far away with every atom frozen, theirs and the slab's, as single points on the r²SCAN structure. The slab and the free atoms are each neutral, and each the lowest that a few starting spins led to. The other methods start from r²SCAN's electronic states, and only rVV10 has long-range dispersion. Nothing relaxes, so it's more than a desorption energy. It can't be measured."], "members": [{"member": "F from atom 90, with 4 bonds to Mg", "r²SCAN": 7.74, "r²SCAN+rVV10": 7.82, "PBEsol": 7.72, "RPBE": 6.98, "HSE06": 7.4}, {"member": "Mg from atom 71, with 4 bonds to F", "r²SCAN": 14.06, "r²SCAN+rVV10": 14.15, "PBEsol": 13.15, "RPBE": 12.11, "HSE06": 14.46}, {"member": "MgF from atom 71, with 4 bonds to F and Mg", "note": "Its own record lists doubts.", "r²SCAN": 10.97, "r²SCAN+rVV10": 11.14, "PBEsol": 10.33, "RPBE": 9.32, "HSE06": 11.11}, {"member": "MgF₄ from atom 71, with 4 bonds to Mg", "note": "Its own record lists doubts.", "r²SCAN": 16.51, "r²SCAN+rVV10": 16.67, "PBEsol": 15.31, "RPBE": 14.22, "HSE06": 16.59}], "agreement": {"margin": 0.1, "all methods": {"on_each_member's_sign": {"agree": 4, "disagree": 0}, "on_each_pair's_order": {"agree": 6, "disagree": 0}}, "r²SCAN+rVV10 against r²SCAN": {"on_each_member's_sign": {"agree": 4, "disagree": 0}, "on_each_pair's_order": {"agree": 6, "disagree": 0}, "mean_difference": 0.125, "mean_absolute_difference_as_percent_of_the_mean_size": 1.0, "mean_absolute_difference_in_changes_between_members_as_percent_of_their_mean_size": 1.2}, "PBEsol against r²SCAN": {"on_each_member's_sign": {"agree": 4, "disagree": 0}, "on_each_pair's_order": {"agree": 6, "disagree": 0}, "mean_difference": -0.693, "mean_absolute_difference_as_percent_of_the_mean_size": 5.6, "mean_absolute_difference_in_changes_between_members_as_percent_of_their_mean_size": 13.0}, "RPBE against r²SCAN": {"on_each_member's_sign": {"agree": 4, "disagree": 0}, "on_each_pair's_order": {"agree": 6, "disagree": 0}, "mean_difference": -1.66, "mean_absolute_difference_as_percent_of_the_mean_size": 13.5, "mean_absolute_difference_in_changes_between_members_as_percent_of_their_mean_size": 16.6}, "HSE06 against r²SCAN": {"on_each_member's_sign": {"agree": 4, "disagree": 0}, "on_each_pair's_order": {"agree": 6, "disagree": 0}, "mean_difference": 0.07, "mean_absolute_difference_as_percent_of_the_mean_size": 1.9, "mean_absolute_difference_in_changes_between_members_as_percent_of_their_mean_size": 7.8}}}]}